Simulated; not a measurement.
{"formula": "BaInF5", "space_group": "P2_12_12_1", "property": "orbital make-up of the electronic states", "method": {"name": "r²SCAN, with Löwdin's projections of the states", "program": "our DFT code", "known_error": "In our tests on 61 crystals, our DFT code and VASP agreed within 0.05 eV on a centre and 1 point on a share nine times in ten, but another choice of orbitals often changes a share by 10 to 60% of itself, and typically moves a centre by 0.1 eV, or by 0.3 for an early metal's d and 0.7 for a metal's p."}, "notes": ["Our DFT code projects the states on free atoms' orbitals, made orthogonal by Löwdin's method, and our own script averages over energy, so counts and shares are approximate.", "A shell's centre is the mean energy of the middle 80% of its filled states, over all its element's atoms, and its marks are the means around their 10% and 90% points. Its count includes its share of the bonds, so a formally empty shell has one too.", "What a shell has below the lowest energy that is counted, as in the 2s bands of N, O and F, is left out, so its count can be short.", "Energies are from the valence-band top, and states are counted down to −12 eV, or −17 for Ba 5p and In 5s. A shell may have gaps between its marks, so its centre is a mean and needn't be a level. Weight in a distant band can pull a mark far out, and the centre too.", "The shares of the highest filled and the lowest empty state are means over any states that are degenerate with them. Those within 0.3 eV can differ, since a flatter band nearby can outweigh that state.", "The rest of the states lies in shells that aren't named, such as most elements' outer s, or in no orbital, as between the atoms. At the lowest empty state it is so large that the named shells are a poor description. Most metals' empty p shells aren't projected on, so their neighbours' counts and shares take in part of that weight.", "The empty d shell of Ba is projected on for the shares, and not for the counts.", "The d shell of Ba is wide enough to take in part of the neighbours' states, so its weight in the filled states can be too high.", "These states are calculated without spin–orbit coupling, which would split Ba 5p and In 5p.", "The remaining notes are on the crystal's structure and ground state.", "The gap of a halide in r²SCAN is typically 25 to 35% too narrow, by our tests."], "caution": "The crystal's structure or ground state is in some doubt; see the notes after the results.", "structure": {"cell": {"a": 4.684, "b": 5.471, "c": 15.554}, "sites": [["Ba", "4a", 0.251, 0.0036, 0.3264], ["In", "4a", 0.1946, 1.005, 0.5707], ["F", "4a", -0.0281, 0.175, 0.47], ["F", "4a", 0.0422, 0.1581, 0.9789], ["F", "4a", 0.2074, 0.5067, 0.865], ["F", "4a", 0.2469, 0.7568, 0.1788], ["F", "4a", 0.2272, 0.2481, 0.1698]], "relaxed_in": "r²SCAN", "starting_structure": "a guess, made by putting other elements into another crystal's structure, and relaxing or resizing it with learned potentials"}, "values": {"filled_shells": {"Ba 5p": {"electrons_per_atom": 5.9, "centre_eV": -8.29, "lower_mark_eV": -8.4, "upper_mark_eV": -6.8}, "In 5s": {"electrons_per_atom": 0.4, "centre_eV": -4.11, "lower_mark_eV": -4.7, "upper_mark_eV": -3.0}, "In 5p": {"electrons_per_atom": 0.5, "centre_eV": -2.53, "lower_mark_eV": -4.6, "upper_mark_eV": -1.5}, "F 2p": {"electrons_per_atom": 5.7, "centre_eV": -1.27, "lower_mark_eV": -3.1, "upper_mark_eV": -0.2}}, "shares_within_0.3_eV_of_the_valence_band_top_percent": {"F 2p": 98, "the rest": 1}, "shares_within_0.3_eV_of_the_conduction_band_bottom_percent": {"In 5s": 48, "F 2p": 14, "In 5p": 2, "Ba 5d": 1, "the rest": 35}, "shares_of_the_highest_filled_state_percent": {"F 2p": 98, "the rest": 2}, "shares_of_the_lowest_empty_state_percent": {"In 5s": 46, "F 2p": 12, "In 5p": 1, "the rest": 40}}, "ground_state": {"method": "r²SCAN", "program": "our DFT code", "energy_above_hull_meV_per_atom": 36, "magnetic_order": "none"}, "notes_on_the_results": {"notes": ["The highest energy at which Ba 5p holds most of the states is −8.05 eV, and the next band begins 3.15 eV above that.", "The remaining notes are on the crystal's structure and ground state.", "The crystal's relaxation moved far from the starting structure.", "Another structure of this formula, one from the Materials Project in space group P2_1/c, lies 15 meV per atom below the crystal."]}, "run_times": {"this_property": ["Our DFT code, r²SCAN single point with density of states, 2 runs (28 atoms, 90 k-points, 480-point k-mesh for the density of states): 83 s to 1.7 min each on 16 vCPUs (AMD EPYC).", "Of these, the runs added for the analysis of the shells (methods run: r²SCAN) used 27 vCPU-minutes.", "Of these, the runs added for the analysis of the band edges (methods run: r²SCAN) used 22 vCPU-minutes.", "A calculation may also rest on runs that weren't added for it."]}}